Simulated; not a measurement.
{"material": "amorphous SiO₂/largely crystalline HfO₂ with an oxide layer of 50% B and 50% Lu", "family": "dipole layers between amorphous silica and largely crystalline hafnia", "design": {"dopant": "B", "codopant": "Lu", "share": 50}, "added_cations_1e14_per_cm2": {"B": 3.63, "Lu": 3.63}, "method": "Learned potentials made this structure. NEP89 quenched the two films, and PET-MAD relaxed them, and then, with every mass set to 25 u, melted the middle of the stack at 5000 K, held it at 3200 K for 4.5 ps, cooled it to 1400 K in 9 ps and then to 100 K, and relaxed it. r²SCAN at 500 eV (PAW, Γ point, dipole correction) then relaxed it for up to 12 steps, towards 0.12 eV/Å. Atoms tagged 0 stayed where the potentials put them, and those tagged 2 moved as one body. The undoped stacks' and crystalline oxides' values were calculated beforehand in the DFT code, with the same PAW files. A threshold shift is the vacuum step of a blank, which is the same stack with a layer of HfO₂, less this stack's.", "check_against_measurements": "This method missed its check: for six elements, differences between mean shifts were 0.32 V off, where 0.25 was allowed and predicting no change gives 0.44. That supports a large change's direction, and not its size. The other quantities are unchecked. No measured shift was compared for B. No measured shift was compared for Lu.", "limits": "There is no silicon channel, gate metal or fixed charge, and the layer was put at the interface by hand. The potentials have no explicit long-range electrostatics. PET-MAD's energies favour large dipoles more than r²SCAN's do, so it probably exaggerates differences between layers. The slab's free faces can set its gap. The melt's height is fixed by an assumed volume for each oxide, which the added thickness mostly repeats.", "note": "This is one small glass. Its step scatters from glass to glass by 0.6 to 1.2 V, depending on the layer, so only the mean of many is a prediction. A state's shares are as the DFT code divides it among the atoms, and another division would give other shares.", "zero_of_the_shifts": "The blank only adds HfO₂ to HfO₂, which should shift nothing, yet its vacuum step lies 0.26 ± 0.05 V from that of the stack with no layer, for an unknown cause. So the zero of these shifts is unsure by about that much, and those from the blank were mostly more negative than the measured ones. This layer's mean shift is negative from the blank and positive from the stack with no layer, so the calculation doesn't show which way it moves a threshold.", "threshold_shift_of_all_cells_V": {"mean": -0.141, "standard_error": 0.079, "cells": 125, "mean_from_the_stack_with_no_layer": 0.133}, "r2SCAN": {"vacuum_step_hafnia_less_silica_eV": -1.611, "slab_gap_eV": 4.191, "highest_filled_state_shares": {"Si": 0.0, "O": 0.95, "Hf": 0.04, "B": 0.0, "Lu": 0.0}, "lowest_empty_state_shares": {"Si": 0.0, "O": 0.38, "Hf": 0.61, "B": 0.0, "Lu": 0.0}, "threshold_shift_V": -0.364, "largest_force_left_eV_per_angstrom": 0.107, "dopants": {"B": {"effective_coordination_number": 3.16, "oxygen_bond_angstrom": 1.396, "share_of_its_oxygens_on_Si": 0.33, "share_of_its_oxygens_on_Hf": 0.5}, "Lu": {"effective_coordination_number": 5.42, "oxygen_bond_angstrom": 2.217, "share_of_its_oxygens_on_Si": 0.37, "share_of_its_oxygens_on_Hf": 0.79}}, "Si_O_Si_bridges": 42, "oxygens_on_one_Si": 12, "O_O_bonds": 0}, "structure_from_the_learned_potentials": {"cell_angstrom": [10.5, 10.5, 29.0], "elements": "Si Si O O O Si O Si Si O O Si O O Si O O O O O O Si O O Si Si Si Si O O O Si O O O O Si O Si O O O O O Si O O O Si O O Si O Si O O Si O O O Si O Si O O O O O Si O Si O O O O Hf O Hf O Hf O O Hf O Hf Hf O O Hf O O O Hf O Hf O Hf O O O Hf O Hf O Hf Hf O Hf O O O O O O O O O O O O Hf O O O O Hf Hf O O Hf O O O Hf Hf Hf O Hf O O Hf O O O B B Lu O O B O O Lu O Lu O O Lu O O O O O B", "tags": "01101100010001111011011010111101100111011111110010010011101000001100010021211111222212222112121221111122111221211121212122121212122221222111221111111111111111111111", "positions_angstrom": [[5.265, 9.789, 6.374], [7.646, 5.7, 9.511], [2.172, 7.753, 16.444], [4.364, 3.748, 6.779], [8.719, 5.013, 10.519], [5.543, 6.374, 14.073], [2.082, 4.79, 7.43], [4.171, 7.804, 8.388], [0.012, 1.104, 7.101], [0.69, 1.712, 12.936], [4.382, 6.175, 8.107], [0.307, 8.926, 6.11], [2.952, 1.602, 7.584], [1.447, 9.873, 14.036], [8.843, 9.558, 11.07], [9.076, 2.362, 11.528], [6.914, 6.951, 13.524], [5.263, 8.869, 7.752], [0.455, 4.078, 11.626], [10.167, 9.995, 11.916], [6.665, 4.502, 8.9], [3.206, 9.439, 10.787], [1.804, 2.921, 9.336], [0.81, 10.486, 6.213], [0.249, 0.169, 13.277], [8.231, 9.89, 6.347], [1.67, 6.923, 11.546], [7.732, 7.182, 12.153], [5.092, 5.353, 12.934], [0.632, 6.36, 10.446], [0.596, 0.721, 8.599], [7.664, 1.58, 11.669], [1.77, 2.805, 15.488], [3.448, 6.298, 5.738], [4.139, 8.991, 5.448], [7.854, 8.774, 12.083], [3.046, 3.7, 14.896], [6.606, 2.599, 10.993], [2.056, 1.378, 8.917], [4.357, 2.917, 15.511], [9.263, 8.504, 9.904], [9.57, 0.164, 14.441], [7.032, 6.673, 10.735], [7.376, 1.177, 13.208], [10.317, 4.972, 10.426], [3.126, 3.779, 13.247], [1.498, 8.148, 5.319], [10.365, 4.466, 8.906], [10.218, 2.918, 12.468], [6.758, 9.815, 5.688], [2.825, 8.132, 7.529], [5.785, 3.413, 9.872], [8.307, 6.558, 8.199], [2.994, 7.885, 5.922], [4.062, 8.338, 9.897], [2.758, 0.296, 9.936], [3.879, 4.711, 12.092], [8.932, 0.849, 6.738], [1.945, 8.466, 11.199], [9.318, 9.075, 5.42], [3.603, 5.219, 6.999], [0.397, 2.699, 6.991], [4.455, 2.186, 7.386], [5.073, 0.924, 6.549], [4.532, 4.043, 10.748], [2.947, 5.929, 11.587], [5.297, 2.321, 8.785], [10.45, 8.149, 7.528], [1.056, 3.74, 8.1], [3.948, 9.87, 12.129], [9.045, 8.014, 8.358], [8.076, 9.159, 7.78], [2.101, 5.735, 23.622], [4.192, 2.682, 18.043], [9.096, 5.735, 23.618], [9.357, 3.632, 18.265], [4.638, 8.146, 17.776], [3.844, 6.036, 19.646], [4.001, 0.188, 18.615], [8.606, 8.556, 18.314], [9.089, 2.925, 23.678], [2.095, 0.484, 23.628], [0.347, 1.776, 23.256], [0.351, 0.523, 21.672], [7.242, 0.811, 19.287], [9.103, 9.614, 22.158], [9.101, 0.486, 23.629], [0.346, 3.249, 21.869], [3.848, 7.025, 23.254], [3.194, 10.229, 16.249], [6.984, 7.282, 18.037], [5.598, 8.174, 23.681], [7.3, 5.842, 19.571], [5.594, 0.484, 23.614], [7.6, 0.682, 15.208], [7.356, 0.517, 21.671], [2.099, 4.362, 22.15], [9.095, 4.564, 20.032], [2.137, 4.936, 20.097], [2.706, 5.217, 15.483], [4.577, 1.068, 16.749], [8.504, 9.84, 16.644], [9.094, 4.36, 22.152], [7.334, 5.771, 21.672], [0.514, 6.278, 19.64], [2.637, 9.215, 18.158], [6.573, 1.378, 17.343], [5.591, 4.364, 22.154], [2.101, 2.927, 23.678], [0.853, 10.135, 17.733], [2.098, 8.177, 23.68], [5.541, 7.322, 19.848], [1.891, 9.793, 20.015], [9.115, 9.9, 19.802], [7.353, 8.495, 21.869], [2.243, 7.325, 19.156], [5.594, 5.732, 23.632], [0.292, 5.126, 18.064], [3.836, 0.515, 21.666], [5.812, 1.778, 20.093], [5.599, 9.606, 22.151], [5.591, 2.925, 23.678], [4.194, 5.428, 17.778], [3.849, 8.491, 21.861], [10.158, 7.677, 17.394], [3.843, 1.775, 23.248], [3.812, 1.806, 19.789], [3.845, 3.239, 21.853], [5.566, 4.725, 20.004], [7.348, 7.024, 23.256], [0.351, 8.495, 21.859], [0.353, 5.772, 21.667], [7.341, 3.245, 21.859], [0.441, 0.714, 19.441], [0.351, 7.028, 23.25], [2.1, 9.613, 22.152], [3.852, 5.768, 21.67], [3.944, 6.804, 16.343], [6.551, 9.392, 18.969], [8.268, 2.598, 15.614], [7.344, 1.778, 23.25], [9.103, 8.175, 23.681], [4.474, 7.599, 14.456], [9.055, 7.078, 19.718], [5.869, 8.099, 18.663], [0.739, 2.93, 16.354], [0.669, 6.158, 16.188], [7.937, 0.326, 10.646], [9.023, 1.885, 19.206], [10.219, 6.969, 13.438], [5.608, 0.188, 15.147], [5.588, 5.653, 15.536], [5.619, 3.995, 17.117], [10.175, 3.934, 15.982], [0.079, 9.299, 15.867], [0.406, 2.318, 17.478], [9.514, 3.604, 13.773], [3.726, 9.659, 14.173], [10.022, 7.309, 14.749], [9.241, 6.653, 12.528], [1.034, 6.846, 13.052], [7.566, 4.5, 17.939], [1.833, 2.028, 19.848], [9.242, 3.338, 15.061]]}, "structure_after_r2SCAN": {"cell_angstrom": [10.5, 10.5, 29.0], "elements": "Si Si O O O Si O Si Si O O Si O O Si O O O O O O Si O O Si Si Si Si O O O Si O O O O Si O Si O O O O O Si O O O Si O O Si O Si O O Si O O O Si O Si O O O O O Si O Si O O O O Hf O Hf O Hf O O Hf O Hf Hf O O Hf O O O Hf O Hf O Hf O O O Hf O Hf O Hf Hf O Hf O O O O O O O O O O O O Hf O O O O Hf Hf O O Hf O O O Hf Hf Hf O Hf O O Hf O O O B B Lu O O B O O Lu O Lu O O Lu O O O O O B", "tags": "01101100010001111011011010111101100111011111110010010011101000001100010021211111222212222112121221111122111221211121212122121212122221222111221111111111111111111111", "positions_angstrom": [[5.265, 9.789, 6.374], [7.616, 5.722, 9.471], [2.164, 7.842, 15.999], [4.364, 3.748, 6.779], [8.706, 5.095, 10.486], [5.576, 6.356, 13.822], [2.082, 4.79, 7.43], [4.171, 7.804, 8.388], [0.012, 1.104, 7.101], [0.638, 1.852, 12.781], [4.382, 6.175, 8.107], [0.307, 8.926, 6.11], [2.952, 1.602, 7.584], [1.418, 9.96, 13.778], [8.746, 9.654, 10.971], [9.089, 2.403, 11.238], [6.994, 6.89, 13.374], [5.263, 8.869, 7.752], [0.436, 4.219, 11.574], [10.081, 10.132, 11.762], [6.665, 4.502, 8.9], [3.25, 9.476, 10.728], [1.798, 2.918, 9.336], [0.81, 10.486, 6.213], [0.217, 0.302, 13.094], [8.231, 9.89, 6.347], [1.673, 6.991, 11.459], [7.718, 7.28, 11.995], [5.118, 5.327, 12.7], [0.642, 6.471, 10.326], [0.596, 0.721, 8.599], [7.656, 1.678, 11.531], [1.957, 2.714, 15.291], [3.448, 6.298, 5.738], [4.139, 8.991, 5.448], [7.754, 8.88, 12.0], [3.095, 3.712, 14.618], [6.552, 2.727, 11.003], [2.056, 1.378, 8.917], [4.47, 2.998, 15.157], [9.22, 8.534, 9.89], [9.587, 0.308, 14.286], [6.98, 6.751, 10.614], [7.436, 1.314, 13.084], [10.304, 5.092, 10.367], [3.101, 3.757, 12.976], [1.498, 8.148, 5.319], [10.365, 4.466, 8.906], [10.135, 3.009, 12.265], [6.758, 9.815, 5.688], [2.825, 8.132, 7.529], [5.754, 3.453, 9.822], [8.307, 6.558, 8.199], [2.994, 7.885, 5.922], [4.069, 8.32, 9.892], [2.774, 0.3, 9.891], [3.848, 4.744, 11.897], [8.932, 0.849, 6.738], [1.982, 8.546, 11.209], [9.318, 9.075, 5.42], [3.603, 5.219, 6.999], [0.397, 2.699, 6.991], [4.455, 2.186, 7.386], [5.073, 0.924, 6.549], [4.434, 4.093, 10.538], [2.942, 6.006, 11.472], [5.297, 2.321, 8.785], [10.45, 8.149, 7.528], [1.056, 3.74, 8.1], [4.063, 9.98, 11.987], [9.045, 8.014, 8.358], [8.076, 9.159, 7.78], [2.046, 5.819, 23.187], [4.101, 2.746, 17.666], [9.042, 5.819, 23.184], [9.272, 3.672, 17.824], [4.611, 8.225, 17.385], [3.77, 6.146, 19.241], [3.998, 0.262, 18.272], [8.59, 8.604, 17.994], [9.035, 3.009, 23.243], [2.041, 0.568, 23.193], [0.293, 1.86, 22.821], [0.297, 0.607, 21.238], [7.212, 0.884, 18.946], [9.048, 9.698, 21.724], [9.046, 0.57, 23.195], [0.292, 3.333, 21.435], [3.794, 7.108, 22.819], [3.139, 10.341, 15.935], [6.952, 7.387, 17.655], [5.543, 8.258, 23.246], [7.249, 5.914, 19.155], [5.539, 0.568, 23.18], [7.59, 0.777, 15.066], [7.301, 0.601, 21.237], [2.045, 4.446, 21.716], [9.028, 4.618, 19.594], [2.072, 5.037, 19.66], [2.7, 5.226, 15.16], [4.543, 1.143, 16.41], [8.476, 9.879, 16.366], [9.039, 4.444, 21.718], [7.28, 5.855, 21.237], [0.433, 6.366, 19.173], [2.621, 9.319, 17.796], [6.572, 1.501, 16.971], [5.537, 4.448, 21.72], [2.046, 3.011, 23.244], [0.847, 10.248, 17.365], [2.044, 8.261, 23.245], [5.49, 7.404, 19.459], [1.862, 9.892, 19.616], [9.076, 9.987, 19.434], [7.298, 8.579, 21.434], [2.205, 7.418, 18.735], [5.539, 5.816, 23.198], [0.204, 5.167, 17.631], [3.782, 0.599, 21.232], [5.78, 1.902, 19.68], [5.544, 9.69, 21.716], [5.536, 3.009, 23.244], [4.119, 5.478, 17.417], [3.795, 8.575, 21.426], [10.236, 7.725, 17.199], [3.789, 1.859, 22.813], [3.773, 1.902, 19.421], [3.791, 3.323, 21.419], [5.521, 4.787, 19.562], [7.293, 7.108, 22.821], [0.297, 8.579, 21.424], [0.298, 5.856, 21.232], [7.286, 3.329, 21.425], [0.408, 0.842, 19.04], [0.296, 7.112, 22.815], [2.045, 9.697, 21.718], [3.798, 5.852, 21.235], [3.919, 6.849, 16.005], [6.491, 9.482, 18.632], [8.447, 2.694, 15.582], [7.289, 1.862, 22.815], [9.049, 8.259, 23.247], [4.498, 7.586, 14.118], [8.977, 7.145, 19.4], [5.836, 8.188, 18.291], [0.84, 2.945, 16.02], [0.694, 6.209, 15.805], [7.822, 0.399, 10.514], [8.98, 1.959, 18.821], [10.178, 7.082, 13.249], [5.608, 0.179, 14.901], [5.579, 5.684, 15.293], [5.586, 4.044, 16.834], [10.433, 3.958, 15.448], [0.097, 9.358, 15.578], [0.394, 2.398, 17.141], [9.226, 3.618, 13.482], [3.732, 9.638, 13.968], [9.917, 7.421, 14.541], [9.266, 6.83, 12.277], [1.01, 6.87, 12.957], [7.534, 4.632, 17.516], [1.802, 2.126, 19.493], [9.299, 3.383, 14.799]]}, "run_times": ["melt and quench of 2 cells with the learned potential PET-MAD, 64 runs (164 atoms): 3,859 to 5,714 s each on 4 vCPUs (AMD EPYC, Intel Xeon).", "r²SCAN relaxation, 127 runs (164 atoms): 118 to 786 s each on 16 vCPUs (AMD EPYC, Intel Xeon).", "HSE06 single point, 4 runs (164 atoms): 453 to 815 s each on 16 vCPUs (AMD EPYC, Intel Xeon)."]}